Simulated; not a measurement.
{"formula": "CaPt4Au8", "space_group": "I4/mmm", "property": "optical response and colour of a metal", "method": {"name": "r²SCAN", "program": "dft", "known_error": "In our tests on 21 metals, its reflectance near 633 nm missed the measured one by 4 percentage points in the median, but by 19 to 28 in copper, TiN and AuAl₂, and in an earlier test by 38 in VN."}, "notes": ["The spectrum is that of independent particles, without local fields or spin–orbit coupling. The free electrons' damping isn't calculated, but taken as 0.1 eV. The transitions between bands are smeared by 0.1 eV, and their lifetimes, which would smooth peaks and dips, are left out.", "A reflectance is a flat surface's at normal incidence, and the colour is that of its mirror reflection in daylight. They and ε are means over polarisations. The film is free-standing and has that mean ε, and the sunlight is AM1.5G. The sphere is far smaller than the wavelength, and a value for a range is a mean over photon energy.", "r²SCAN puts the filled d bands of Au too high, so any transitions from them begin too low, in a true metal by some tenths of an eV.", "The lowest plasmon is taken as the first energy at which ε₁ rises through zero with an ε₂ under 2, or under 5 if that zero is sharp."], "structure": {"cell": {"a": 9.274, "c": 5.563}, "sites": [["Ca", "2a", 0, 0, 0], ["Pt", "8f", 0.25, 0.25, 0.25], ["Au", "8i", 0.3303, 0, 0], ["Au", "8j", 0.2786, 0.5, 0]], "relaxed_in": "r²SCAN", "starting_structure": "a calculated one from the Alexandria database"}, "values": {"unscreened_plasma_energy_of_free_electrons_eV": 4.8, "least_unscreened_plasma_energy_over_polarisations_eV": 4.63, "polarisation_of_plasmon_and_onset": "none, as they are those of the mean ε", "lowest_plasmon_eV": null, "interband_onset_eV": null, "reflectance_percent": {"450 nm": 50, "550 nm": 53, "633 nm": 56, "650 nm": 57}, "permittivity_at_633_nm": {"ε1": -4.2, "ε2": 15}, "interband_ε2": {"0.5 eV": 79, "0.75 eV": 55, "1 eV": 34, "1.25 eV": 22, "1.5 eV": 19, "2 eV": 15, "3 eV": 11, "5 eV": 5.3}, "plasmonic_quality_−ε1/ε2_at_633_nm": 0.28, "colour_CIELAB": {"L*": 78, "a*": 0, "b*": 4, "C*": 4}, "sunlight_absorbed_by_an_opaque_piece_percent": 37, "daylight_through_a_10_nm_film_percent": 29, "width_of_hyperbolic_range_eV": 0.0, "absorption_of_a_small_sphere_in_water_um2_per_um3": {"400 to 700 nm": 20, "700 to 1350 nm": 5.6}, "mean_interband_ε2_from_800_to_2500_nm": 39}, "ground_state": {"method": "r²SCAN", "program": "dft", "energy_above_hull_meV_per_atom": 45, "magnetic_order": "none"}, "notes_on_the_results": {"notes": ["The free electrons' plasma energy is 4.80 eV (4.9 across c and 4.6 along c). The mean ε₁ first rises through zero at 6.06 eV, but with an ε₂ of 4.3 that is too damped to count as a plasmon. With such a loss a zero counts only if its width is under a fifth of its energy, and this one's width is more than that energy. The mean ε has no plasmon up to 24 eV.", "The mean ε₂ of the transitions between bands is already over 1 at 0.3 eV, the lowest energy that is looked at, so no onset is given.", "At 633 nm, depending on the polarisation, it reflects 58% across c and 51% along c, a contrast of 7 points.", "The absorption of a small sphere of it in water has no strong, clear peak between 0.5 and 5 eV, but rises to 87 μm² per μm³ by 5 eV. The sphere's plasmon needs ε₁ near −3.5 and a small ε₂.", "From 5.65 eV to 6.92 eV, ε₁ is negative for one polarisation and positive for another, and that is the widest of several such stretches. But to count as hyperbolic it has to be larger in size than ε₂ in both, and no such range is 0.05 eV wide. Within that stretch it comes nearest at 6.48 eV, where ε is 0.61 + 4.6i across c and −0.52 + 4.0i along c."]}, "run_times": {"this_property": ["r²SCAN single point with independent-particle optics (13 atoms, 256 k-points, 128-point k-mesh for the optics, 213 bands, k·p interpolation between the k-points): 3.9 min on 4 vCPUs (Intel Xeon)."]}}